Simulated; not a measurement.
{"formula": "RaPb3Br8", "space_group": "Pm-3m", "property": "spin–orbit splittings at the band edges", "method": {"name": "r²SCAN with spin–orbit coupling", "program": "dft", "known_error": "In our tests on 11 semiconductors with no atom heavier than tellurium, r²SCAN's split-off energies were typically 5% under the measured ones (in Carrier and Wei, arXiv:cond-mat/0403409), while its gaps are usually too narrow, and its spin splittings have had only one test against measurement (Sakano et al., arXiv:1205.3005)."}, "notes": ["The bands, and so the gap, were made self-consistent with spin–orbit coupling, with no atom moved.", "The crystal has an inversion, which with time reversal keeps every level twofold, so no band's spins are split.", "The ground state's gap with the coupling is from another run, whose band edges were sought in another way.", "The remaining notes are on the crystal's structure and ground state.", "Nearly all the compounds of Ra from which the hull is built are copies of like elements' compounds, so a missing competing phase is likelier than usual.", "Without spin–orbit coupling, the gap in r²SCAN+rVV10 of a halide of Tl or Pb is typically about 10% too narrow.", "With spin–orbit coupling a gap in r²SCAN+rVV10 is usually too narrow, so it needn't be nearer the real one than the gap without."], "caution": "The crystal's structure or ground state is in some doubt; see the notes after the results.", "values": {"r²SCAN_gap_without_the_coupling_eV": 3.07, "r²SCAN_gap_with_the_coupling_eV": 2.54, "valence_top_at": "Γ", "conduction_bottom_at": "Γ", "valence_spin_splitting_meV": 0, "valence_spin_splitting_coefficient_α_eV_Å": 0, "conduction_spin_splitting_meV": 0, "conduction_spin_splitting_coefficient_α_eV_Å": 0}, "structure": {"cell": {"a": 7.449}, "sites": [["Ra", "1a", 0, 0, 0], ["Pb", "3c", 0, 0.5, 0.5], ["Br", "8g", 0.2579, 0.2579, 0.2579]], "relaxed_in": "r²SCAN+rVV10", "starting_structure": "a guess, made by putting other elements into another crystal's structure, with its cell estimated from like compounds, by learned potentials and a fit to DFT's volumes"}, "ground_state": {"method": "r²SCAN+rVV10", "program": "dft", "energy_above_hull_meV_per_atom": 55, "magnetic_order": "none"}, "notes_on_the_results": {"notes": ["Without the coupling, neither edge is a threefold level that lies clear of the other bands, so no split-off energy is given.", "The remaining notes are on the crystal's structure and ground state.", "The crystal's relaxation began in space group R-3m with 12 atoms in the primitive cell, and ended within 0.03 Å of the higher symmetry of space group Pm-3m.", "The crystal's strongest bonds, judged by their lengths, formed layers before its relaxation, and now form a three-dimensional network."]}, "run_times": {"this_property": ["r²SCAN single point, 2 runs (12 atoms): 12 s (3×3×3 k-mesh) and 29 s (108 k-points) on 4 vCPUs (Intel Xeon).", "r²SCAN single point with band energies, 2 runs (12 atoms, 3×3×3 k-mesh): 25 s (bands at 13 k-points) and 34 s (bands at 24 k-points) on 4 vCPUs (Intel Xeon).", "r²SCAN+SOC single point with band energies (12 atoms, 3×3×3 k-mesh, with a search for the band edges over many further k-points): 5.5 min on 16 vCPUs (Intel Xeon).", "Together these used 95 vCPU-minutes."]}}